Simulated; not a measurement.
{"formula": "Pb2MnWO6", "space_group": "Fm-3m", "property": "relaxed structure and formation energy", "method": {"name": "r²SCAN+U (U = 1.7 eV on Mn and 3 eV on W)", "program": "dft", "known_error": "On oxides and halides with a U in our tests, it missed measured formation enthalpies by 0.03 eV per atom and volumes by 1% on average. Its competing phases and elements may have used any of our builds. Put on one zero, their energies agreed within 0.13 meV per atom in nine of ten, but about one magnetic run in fifty ended in another state."}, "notes": ["The values with spin–orbit coupling rest on a further run, with no atom moved and the spins started along c. All the others leave it out. Without spin–orbit coupling, the formation energy of a compound of Pb or Bi is probably too low.", "The hull is built from a list of measured and predicted phases of these elements, in the same method. Most of those were relaxed by a learned potential and then loosely by DFT, which in a few left the potential's cell as it was.", "The energies of the metals with a U, and of O₂, F₂ and Cl₂, each have a shift that is fitted to measured formation enthalpies.", "The formation energy is relative to fcc Pb, Mn's fitted energy, W's fitted energy and O₂'s fitted energy.", "A real form can lie above another if it is made at high pressure or temperature. DFT can also misrank two forms, as r²SCAN puts rutile above anatase, and hcp Co above bcc.", "Its gap is called direct or indirect in the zone of the magnetic cell, which is twice as large as the crystal's primitive cell and folds its bands.", "The formation energy isn't corrected for spin–orbit coupling.", "In our tests on oxides, the gap in r²SCAN with a U missed measured ones by 0.5 eV on average, and was about as often too wide as too narrow.", "With spin–orbit coupling a gap in r²SCAN+U is usually too narrow, so it needn't be nearer the real one than the gap without.", "r²SCAN+U can choose the wrong magnetic order, or give one to a crystal that really has none."], "caution": "Some of these results are doubtful; see the notes after them.", "structure": {"cell": {"a": 8.101}, "sites": [["Pb", "8c", 0.25, 0.25, 0.25], ["Mn", "4a", 0, 0, 0], ["W", "4b", 0.5, 0.5, 0.5], ["O", "24e", 0.2633, 0, 0]], "relaxed_in": "r²SCAN+U (U = 1.7 eV on Mn and 3 eV on W)", "before_relaxation": {"source": "a calculated one from the Materials Project", "space_group": "Fm-3m", "cell": {"a": 8.211}, "sites": [["Pb", "8c", 0.25, 0.25, 0.25], ["Mn", "4a", 0, 0, 0], ["W", "4b", 0.5, 0.5, 0.5], ["O", "24e", 0.2624, 0, 0]]}}, "values": {"formation_energy_eV_per_atom": -1.843, "energy_above_hull_meV_per_atom": 44, "band_gap_eV": 1.69, "gap_is_direct": true, "least_direct_gap_eV": 1.69, "density_g_per_cm3": 9.36, "volume_Å3_per_atom": 13.29, "magnetic_order": "antiferromagnetic", "kind_of_order_is_decided_in_this_method": true, "net_moment_μB_per_formula_unit": 0.0, "band_gap_with_spin_orbit_eV": 1.29, "dimensions_of_bonding": 3, "is_polar": false, "nearest_neighbours_Å": {"W–O": 1.92, "Mn–O": 2.13, "Pb–O": 2.87}, "neighbours": {"Pb": "12 O at 2.87 Å [PbO₁₂ cuboctahedron]", "Mn": "6 O at 2.13 Å [MnO₆ octahedron]", "W": "6 O at 1.92 Å [WO₆ octahedron]", "O": "1 W at 1.92 Å, 1 Mn at 2.13 Å (W–O–Mn 180°) and 4 Pb at 2.87 Å"}, "shortest_distances_of_other_pairs_Å": {"Pb–Mn": 3.51, "Pb–W": 3.51}, "lowest_mixture_of_other_formulas": [{"formula": "MnWO4", "space_group": "P2/c", "share_of_atoms": 0.6, "formation_energy_eV_per_atom": -2.255, "structure_is_from": "the Materials Project"}, {"formula": "PbO", "space_group": "P4/nmm", "share_of_atoms": 0.4, "formation_energy_eV_per_atom": -1.322, "structure_is_from": "the Materials Project"}], "energy_above_that_mixture_meV_per_atom": 39}, "notes_on_the_results": {"notes": ["A learned potential took the relaxation's first steps, and DFT finished it. Its relaxation looked for no distortion of lower symmetry, except any that an order of spins or orbitals brings. A separate calculation of its harmonic phonons, in the same method, gave an imaginary mode. That may mean that the crystal would distort at 0 K, but in a metal or a magnet it can also be only an error of that calculation. These values are for the structure as given.", "Through its 12 O, Pb shares faces with 6 Pb, 4 Mn and 4 W, and corners with 12 Pb. Through its 6 O, Mn shares faces with 8 Pb, and corners with 6 W. Through its 6 O, W shares faces with 8 Pb, and corners with 6 Mn.", "The crystal lies 44 meV per atom above another structure of this formula, one from the Materials Project in space group Pnma. That structure has a formation energy of −1.887 eV per atom and 13.8 Å³ per atom, and is listed with 40 atoms in its primitive cell. On its own mesh of k-points, that structure's gap is 2.3 eV in r²SCAN+U (a full calculation may find another magnetic order, and a gap that differs by about 1 eV). The Materials Project or the COD lists a sample in that space group.", "The relaxed crystal is itself among the listed phases, one from the Materials Project, and the Materials Project or the COD lists a sample in its space group.", "Occupations of the d shells' natural orbitals, out of 1 for each spin, with U = 1.7 eV on Mn and 3 eV on W: Mn, majority 0.99 × 5 and minority 0.09 × 2, 0.03 × 3; W, 0.40 × 2, 0.33 × 3 in both spins."]}, "run_times": {"relaxation_and_ground_state": ["r²SCAN+U single point, 6 runs (spin-polarised): from 6 s (10 atoms, 4×4×4 k-mesh, light settings) to 15 s (20 atoms, 32 k-points, light settings) on 4 vCPUs (AMD EPYC), summing to 69 s.", "r²SCAN+U single point (20 atoms, 256 k-points, spin-polarised): 15 s on 16 vCPUs (AMD EPYC).", "r²SCAN+U relaxation (10 atoms, 4×4×4 k-mesh, spin-polarised, 5 steps): 11 s on 4 vCPUs (AMD EPYC).", "r²SCAN+U single point with band energies, 2 runs (20 atoms, 256 k-points, spin-polarised): 15 s (bands at 24 k-points) and 29 s (bands at 39 k-points) on 16 vCPUs (AMD EPYC).", "r²SCAN+U single point with band energies (20 atoms, 36 k-points, bands at 8 k-points, spin-polarised): 15 s on 4 vCPUs (AMD EPYC).", "r²SCAN+U+SOC single point with band energies, 2 runs (20 atoms, 36 k-points): 74 s (bands at 8 k-points) and 9.5 min (with a search for the band edges over many further k-points) on 16 vCPUs (AMD EPYC).", "Together these used 3.2 vCPU-hours."]}}